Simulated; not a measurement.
{"title": "Cu dissolved in ε-TaN", "series": ["Cu in conducting nitrides, between the sites", "Cu in conducting nitrides, on a metal's site", "Cu in conducting nitrides, on a non-metal's site", "Guests in ε-TaN, between the sites", "Guests in ε-TaN, on the N site", "Guests in ε-TaN, on the Ta site"], "method": "Plane-wave PAW DFT in our DFT code, in a neutral periodic cell of the ideal crystal, of fixed size, at 0 K, with no zero-point energy or spin–orbit coupling. The learned potential PET-OMat-S 1.0 proposed starting structures, and gives none of the values. r²SCAN relaxed them with quicker settings: a 2×2×2 k-mesh, a smearing of 0.2 eV, coarser grids, larger cores for a host's late metals, and plane waves that fade out around 390 eV. r²SCAN's energies are single points at those structures, on a 5×4×4 mesh (interpolated from a coarser one) with that cutoff at 510 eV and a search for lower electronic and magnetic states, and are extrapolated from a smearing of 0.1 eV to none. PBEsol, RPBE and optB86b-vdW gave single points on the coarse mesh, with spin only where r²SCAN has moments and with those structures stretched to each one's own lattice, and take r²SCAN's correction for the mesh. Tantalum has 13 valence electrons.", "definitions": "A solution energy is that of putting one guest atom in the crystal, and is positive where that costs energy. The guest comes from face-centred cubic Cu. A removed host atom goes to a reservoir at either of two limits. Each is where the host meets that pure element (body-centred cubic Ta; N₂ gas) or, if that comes first, where the other element's vacancies cost nothing. Each method has its own limits, which are named as in r²SCAN. These are outer bounds, which ignore antisites, the host's other compounds and any that the guest would form. A relaxation volume is by how much the defect would swell the crystal at a fixed shape (which the bulk modulus also assumes), from the cell's pressure. The strain energy is roughly what that swelling would take off the solution energy, and hasn't been taken off. A route's highest saddle includes the making of any vacancy, and so is its activation energy in equilibrium, along its easiest direction. Routes and sites that aren't listed aren't compared, and may be lower.", "known_errors": "These solution energies haven't been checked against measurements. Interstitials' barriers in compounds haven't been checked against measurements. In compounds, activation energies were on average 51% off the measured ones, and 9 of 10 were too high. That misses our mark for the values. In tests, a final mesh 1.6 times as dense moved 9 solution energies by 0.03 eV on average (0.9% of their size, and 0.06 eV at most). Cells of twice the size moved 15 solution energies by 0.05 eV on average (1.4% of their size, and 0.19 eV at most). VASP in our DFT code's place moved 9 solution energies by 0.01 eV on average (0.3% of their size, and 0.03 eV at most).", "doubts": ["Some of these results are doubtful; see the notes after them."], "host": {"name": "ε-TaN", "structure": "the hexagonal ε phase", "space_group": "P-62m (189)", "r²SCAN lattice constants, Å": [5.201, 5.201, 2.909], "r²SCAN bulk modulus, GPa": 324, "supercell": "270 sites, at least 14.55 Å from their images", "formation energy, eV per atom": {"r²SCAN": -1.35, "PBEsol": -1.34, "RPBE": -0.98, "optB86b-vdW": -1.34}, "r²SCAN mean Bader charges, e": {"Ta": 1.72, "N": -1.72}, "r²SCAN chemical potentials, in eV from the pure elements'": {"Ta-rich": {"Ta": 0.0, "N": -2.7}, "N-rich": {"Ta": -2.7, "N": 0.0}}}, "sites": {"on the Ta site": {"solution energy, eV": {"against pure Ta": {"r²SCAN": 3.56, "PBEsol": 3.4, "RPBE": 3.2, "optB86b-vdW": 3.37}, "Ta-rich": {"r²SCAN": 3.56, "PBEsol": 3.4, "RPBE": 3.2, "optB86b-vdW": 3.37}, "N-rich": {"r²SCAN": 0.86, "PBEsol": 0.71, "RPBE": 1.23, "optB86b-vdW": 0.69}}, "agreement": "r²SCAN, PBEsol, RPBE and optB86b-vdW put its value against pure Ta from 3.20 to 3.56 eV, a spread of 10% of r²SCAN's value.", "in r²SCAN": {"guest's nearest atoms' distances, Å": {"N": [2.03, 2.04, 2.05]}, "guest's Bader charge, e": 0.5, "guest's Bader volume, Å³": 11.6, "guest's moment, μB": 0.0, "relaxation volume, Å³": -2.1, "those distances in the perfect crystal, Å": {"N": [2.04, 2.04, 2.04]}, "guest's distance from the site, Å": 0.01, "largest move of a host atom, Å": 0.04, "strain energy of the fixed cell, eV": 0.0, "atoms around the guest (x y z from it, Å)": "N -1.02 -1.75 0.00; N 2.04 0.02 0.00; N -1.02 1.78 0.00; Ta -0.01 0.01 -2.95; Ta -0.01 0.01 2.95; N 1.57 -2.72 0.00; N -3.16 0.01 0.00; N 1.57 2.74 0.00; Ta -0.01 -2.98 -1.45; Ta 2.59 -1.48 -1.44; Ta -0.01 -2.98 1.45; Ta 2.59 -1.48 1.45; Ta -2.59 -1.49 -1.45; Ta -2.59 -1.49 1.45; Ta 2.59 1.51 -1.45; Ta 2.59 1.51 1.45; Ta -2.59 1.51 -1.44; Ta -2.59 1.51 1.45; Ta -0.01 3.01 -1.44; Ta -0.01 3.01 1.45", "each Wyckoff site's energy over the lowest, with the quicker settings, eV": [["1a", 0.0], ["2d", 0.15]]}}, "on the N site": {"solution energy, eV": {"against pure N": {"r²SCAN": 7.47, "PBEsol": 7.32, "RPBE": 6.56, "optB86b-vdW": 7.28}, "Ta-rich": {"r²SCAN": 4.77, "PBEsol": 4.64, "RPBE": 4.59, "optB86b-vdW": 4.6}, "N-rich": {"r²SCAN": 7.47, "PBEsol": 7.32, "RPBE": 6.56, "optB86b-vdW": 7.28}}, "agreement": "r²SCAN, PBEsol, RPBE and optB86b-vdW put its value against pure N from 6.56 to 7.47 eV, a spread of 12% of r²SCAN's value.", "in r²SCAN": {"guest's nearest atoms' distances, Å": {"Ta": [2.23, 2.33, 2.33, 2.33, 2.33], "N": [2.85, 2.85]}, "guest's Bader charge, e": -1.13, "guest's Bader volume, Å³": 13.8, "guest's moment, μB": 0.0, "relaxation volume, Å³": 11.0, "those distances in the perfect crystal, Å": {"Ta": [2.04, 2.16, 2.16, 2.16, 2.16]}, "guest's distance from the site, Å": 0.1, "largest move of a host atom, Å": 0.29, "strain energy of the fixed cell, eV": 0.04, "atoms around the guest (x y z from it, Å)": "Ta 1.11 -1.93 0.00; Ta -1.78 -0.22 -1.49; Ta -1.78 -0.22 1.49; Ta 1.08 1.43 -1.49; Ta 1.08 1.43 1.49; N 2.63 1.11 0.00; N -2.28 -1.72 0.00; N 0.47 2.88 0.00; N -2.73 1.03 0.00; N -0.07 0.13 -2.93; N -0.07 0.13 2.93; Ta -1.59 2.74 0.00; Ta 0.95 -1.65 -2.86; Ta 0.95 -1.65 2.87"}}, "added, as an interstitial": {"solution energy, eV": {"r²SCAN": 7.06, "PBEsol": 6.85, "RPBE": 6.72, "optB86b-vdW": 6.78}, "agreement": "r²SCAN, PBEsol, RPBE and optB86b-vdW put it from 6.72 to 7.06 eV, a spread of 5% of r²SCAN's value.", "in r²SCAN": {"form": "The guest is on a site of N, 0.18 Å from its centre. An atom of N lies off the sites, 1.94 Å from the guest.", "guest's nearest atoms' distances, Å": {"N": [1.94], "Ta": [2.27, 2.34, 2.34, 2.37, 2.37]}, "guest's Bader charge, e": -0.78, "guest's Bader volume, Å³": 12.5, "guest's moment, μB": 0.0, "relaxation volume, Å³": 15.7, "atoms around the guest (x y z from it, Å)": "N 1.41 -0.51 1.23; Ta 1.07 -2.00 -0.13; Ta 1.00 1.54 1.45; Ta -1.77 -0.18 -1.52; Ta 0.98 1.49 -1.57; Ta -1.86 -0.18 1.46; N 2.56 1.20 -0.11; N -2.33 -1.68 -0.05; N -0.22 0.16 2.93; N 0.40 2.94 -0.05; N -2.77 1.06 -0.04; N -0.12 0.16 -2.99; Ta -1.65 2.79 -0.05; Ta 0.84 -1.64 2.85; Ta 0.90 -1.64 -2.94", "strain energy of the fixed cell, eV": 0.08}}}, "compared": {"Ta-rich": {"lowest of these sites": {"r²SCAN": "Ta site", "PBEsol": "Ta site", "RPBE": "Ta site", "optB86b-vdW": "Ta site"}, "each route's highest saddle over the guest on its lowest site, eV": {"as an interstitial": {"r²SCAN": 5.68, "PBEsol": 5.6, "RPBE": 5.74, "optB86b-vdW": 5.6}, "by Ta vacancies": {"r²SCAN": 6.62, "PBEsol": 6.94, "RPBE": 5.73, "optB86b-vdW": 6.7}}, "lowest of these routes": {"r²SCAN": "as an interstitial", "PBEsol": "as an interstitial", "RPBE": "by Ta vacancies", "optB86b-vdW": "as an interstitial"}}, "N-rich": {"lowest of these sites": {"r²SCAN": "Ta site", "PBEsol": "Ta site", "RPBE": "Ta site", "optB86b-vdW": "Ta site"}, "each route's highest saddle over the guest on its lowest site, eV": {"as an interstitial": {"r²SCAN": 8.38, "PBEsol": 8.29, "RPBE": 7.71, "optB86b-vdW": 8.29}, "by Ta vacancies": {"r²SCAN": 3.92, "PBEsol": 4.25, "RPBE": 3.76, "optB86b-vdW": 4.02}}, "lowest of these routes": {"r²SCAN": "by Ta vacancies", "PBEsol": "by Ta vacancies", "RPBE": "by Ta vacancies", "optB86b-vdW": "by Ta vacancies"}}}, "notes_on_the_results": {"doubts": ["The route as an interstitial has doubts, which its own record lists.", "The route by Ta vacancies has doubts, which its own record lists."]}, "run_times": ["r²SCAN relaxation of the perfect supercell, in our DFT code (270 atoms): 568 s on 16 vCPUs (AMD EPYC).", "r²SCAN single points at the full cutoff, on the fine mesh with a search for lower electronic states, and on the coarse mesh, in our DFT code, 3 runs (270 atoms): 63 to 107 s each on one H200.", "single points in PBEsol, RPBE, optB86b-vdW, in our DFT code, 4 runs (270 to 271 atoms): 1,193 to 27,098 s each on 8 vCPUs (AMD EPYC, Intel Xeon).", "relaxations of a reference crystal or molecule in each functional, in our DFT code, 8 runs (1 to 6 atoms): 5 to 84 s each on 8 vCPUs (AMD EPYC, Intel Xeon).", "a search for single sites' forms with the learned potential PET-OMat-S 1.0, which only proposes structures, 2 runs (270 atoms): 468 to 1,355 s each on 4 vCPUs (AMD EPYC).", "r²SCAN relaxations of one site, in our DFT code, 2 runs (270 atoms): 766 to 2,208 s each on 8 vCPUs (AMD EPYC).", "a search for forms and paths with the learned potential PET-OMat-S 1.0, which only proposes structures (271 atoms): 4,473 s on 8 vCPUs (AMD EPYC).", "a stretch of the search for the lowest path, which is many r²SCAN relaxations and elastic bands, in our DFT code, 12 runs (271 atoms): 3 to 6,056 s each on 16 vCPUs (AMD EPYC, Intel Xeon).", "r²SCAN single points at the full cutoff, on the fine mesh with a search for lower electronic states, and on the coarse mesh, in our DFT code, 6 runs (271 atoms): 56 to 86 s each on one H100.", "single points in HSE06, in our DFT code (271 atoms): 253 s on one H100."]}